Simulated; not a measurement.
{"formula": "Ni2Sc2O7", "space_group": "Fd-3m", "property": "point defect", "of": {"defect": "Hf on Sc's site"}, "method": {"name": "HSE06 supercell at one k-point, with the atoms held where r²SCAN left them after a search in PBEsol, and corrected for its size", "program": "VASP 6.6.1, with our DFT code for the band gap and the permittivities, and pydefect 0.10.1 for the correction"}, "notes": ["Charges from +1 to −1 were calculated, in a supercell of 88 atoms whose images lie 9.4 Å apart. There, at one mean-value k-point, away from Γ, VASP relaxed ten defect structures with PBEsol, and then, with r²SCAN, the best at each charge that the defect held. A relaxation stops, often at its first step in the second functional, once it is predicted to gain under 4 meV more in the first or 8 meV in the second, and that gain is counted. One that runs out of steps may have up to 50 meV left. The size correction (after Kumagai and Oba) uses a static permittivity of 22.", "Only the nearest neighbours are listed, so longer bonds may be left out. The host's Ni may turn high-spin beside a defect, which wasn't sought, so lower states may have been missed.", "Spin–orbit coupling is left out, though it is strong in the 5d shell of Hf, so any level or spin that involves that shell is less sure."], "caution": "Some of these results are doubtful; see the notes after them.", "values": {"host_band_gap_eV": 2.0, "stable_charges": [1, 0], "further_charges_may_be_stable": true, "transition_levels": [{"charges": "+1/0", "above_valence_band_eV": null, "below_conduction_band_eV": null}]}, "structure": {"origin_choice": 2, "cell": {"a": 9.449}, "sites": [["Ni", "16c", 0, 0, 0], ["Sc", "16d", 0.5, 0.5, 0.5], ["O", "8b", 0.375, 0.375, 0.375], ["O", "48f", 0.335, 0.125, 0.125]], "relaxed_in": "r²SCAN", "starting_structure": "a guess, made by putting other elements into another crystal's structure, and relaxing or resizing it with learned potentials"}, "ground_state": {"method": "r²SCAN", "program": "our DFT code", "energy_above_hull_meV_per_atom": 0, "magnetic_order": "none"}, "notes_on_the_results": {"notes": ["VASP then ran HSE06 on two of the defect's structures and on the perfect cell, with the atoms held. Those are the states that were stable in r²SCAN or might become so, with any other spin that lay lowest in PBEsol but that neither of the two could hold, and the hybrid hasn't tested any other charge. The valence-band top is the perfect cell's highest level, moved by r²SCAN's step from its k-point to the true top, and the gap of 2.0 eV is HSE06's by our DFT code.", "A carrier is widely spread in the hybrid. In so small a cell its exchange with itself and the size correction then make its level too deep, so that isn't settled.", "As the Fermi level rises through the gap, the defect's charge goes from +1 to 0. (+1/0) isn't settled, and came out 1.78 eV above the valence-band top and 0.22 eV below the conduction-band bottom. No negative state was found to be stable in the gap.", "Counting from the valence-band top, the study from r²SCAN's energies, in the same gap, has (+1/0) shallow, about 0.032 eV from the conduction-band bottom by a hydrogen-like model.", "At a charge of +1, it has 8 O at 2.04 to 2.25 Å, where Sc had 8 O at 2.05 to 2.29 Å. At a charge of 0, with one unpaired electron and 51% of the atoms' spin on four Ni, it has 8 O at 2.04 to 2.25 Å, where Sc had 8 O at 2.05 to 2.29 Å.", "At a charge of 0 a carrier has a wide orbital, which in so small a cell gains up to 0.16 eV too much by exchange with itself, so it may be bound that much less.", "Where Hf has a partly filled d or f shell, its levels are less sure, since its structures and spins come from semilocal functionals, and a hybrid too can misplace such a shell. At a charge of −1 the extra electrons spread widely from each of the search's usual starting structures that settled in PBEsol, whose conduction band lies too low. So four distorted starting structures were relaxed again at a k-point where that band lies 0.27 eV higher. None gave a settled structure with those electrons localised in the gap. A DX centre isn't ruled out.", "The remaining notes are on the crystal's structure and ground state.", "At its size, the gap in r²SCAN is typically 20 to 40% too narrow, by our tests, and can be under half the real one."], "on_the_method": {"known_error": "Twenty donors' levels were 0.13 eV from measured ones on average, but the eight deeper than 0.1 eV were 0.3 off and the worst 1.2."}}, "run_times": {"this_property": ["Our DFT code, r²SCAN single point (22 atoms, 4×4×4 k-mesh): 8 s on 4 vCPUs (Intel Xeon).", "Our DFT code, HSE06 single point (22 atoms, 4×4×4 k-mesh): 49 s on 16 vCPUs (Intel Xeon).", "Our DFT code, r²SCAN single point with band energies (22 atoms, 5×5×5 k-mesh, bands at 4 k-points): 10 s on 4 vCPUs (Intel Xeon).", "Our DFT code, r²SCAN DFPT Γ-point phonons, permittivity and Born charges with their ground state (22 atoms, 5×5×5 k-mesh, further k-points of its own for the field's response): 97 s on 16 vCPUs (Intel Xeon).", "pydefect, finite-size charge corrections, 10 runs: 2 to 3 s each on 4 vCPUs, summing to 21 s.", "Its runs, timed or not, include those on the perfect crystal, and the semilocal search for the defect's structures."]}}